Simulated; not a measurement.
{"material": "amorphous Si₅₃Al₄₇ oxynitride with 50% N", "family": "silicate glasses and oxynitrides", "design": {"base": "Si", "second": "Al", "second_percent": 47, "third": null, "third_percent": 0, "fourth": null, "fourth_percent": 0, "nitrogen": 50}, "nominal_atomic_percent": {"Al": 19.49, "N": 29.27, "O": 29.27, "Si": 21.97}, "method": "One cell of this glass, which learned potentials quenched from the melt and DFT then relaxed. One cell's values scatter about the glass's. Springs kept the hot anions from pairing. So fast a quench leaves more disorder than a real glass has, and the composition may really crystallise or unmix. VASP then calculated the cells in r²SCAN+rVV10 at one k-point, without spin. A cell counts as relaxed if no force is over 0.15 eV/Å. A learned potential proposes how the ions follow a strain or a field, and directions in which it slides are pinned. That can leave one cell's modulus a fifth too high. The moduli are Voigt's averages, an upper bound. Neighbours are counted within 1.32 times the cation's usual distance to its three nearest anions, and their means are over the cations. The mean bond length averages each kind of bond's median. The formation energy is from the elements' crystals and molecules, whose runs had their own cutoff and k-meshes, with no correction. The electrons' responses are plain r²SCAN's. The spectrum is of independent electrons on a finer mesh, with the empty bands raised by HSE06's shift. Tauc's line is fitted where α is 30,000 to 200,000 per cm, and no gap is given where it ends well below the cells' lowest transitions. The index is at 633 nm, from ε∞ in a finite field, with that spectrum's dispersion.", "check_against_measurements": {"summary": "Against measurements on dense films and bulk glasses of oxides and oxynitrides, this method's mean error, and its root-mean-square error in a change, were: density 1% low and 5% (45 cases); Young's modulus 18% low and 21% (29 cases); index 1% high and 3% (34 cases); dielectric constant κ 3% low and 37% (76 cases); Tauc gap 13% low and 23% (31 cases, and 1 with no value). Over amorphous materials of all sorts, they were 1% high and 2% for 50 bond lengths, and 1% high and 13% for 53 coordination numbers. No formation energy or thermal conductivity was compared.", "properties": {"density": {"bar": "met", "least_change_taken_as_resolved": "12%"}, "Young's modulus": {"bar": "missed, with an error in a change of 21% (23% among films), against a bar of 11% and 64% for predicting no change", "least_change_taken_as_resolved": "26%"}, "refractive index": {"bar": "missed, with an error in a change of 4.1% among films, against a bar of 3.5% and 19% for predicting no change", "least_change_taken_as_resolved": "7%"}, "dielectric constant κ": {"bar": "missed, with an error in a change of 37% (45% among films), against a bar of 15% and 90% for predicting no change", "least_change_taken_as_resolved": "57%"}, "Tauc gap": {"bar": "missed, with an error in a change of 23%, against a bar of 9% and 39% for predicting no change", "least_change_taken_as_resolved": "26%"}, "mean bond length": {"bar": "missed, with an error in a change of 2.7% among films, against a bar of 2% and 22% for predicting no change", "least_change_taken_as_resolved": "4%"}, "mean coordination number": {"bar": "missed, with an error in a change of 13% (15% among films), against a bar of 10% and 69% for predicting no change", "least_change_taken_as_resolved": "17%"}}}, "atoms_in_the_cell": {"Al": 20, "N": 30, "O": 29, "Si": 22}, "density_g_per_cm3": 2.958, "youngs_modulus_gpa": 170.241, "mean_coordination": 4.119, "mean_bond_length_angstrom": 1.769, "formation_energy_ev_per_atom": -2.065, "static_dielectric_constant": 8.017, "refractive_index": 1.833, "tauc_gap_ev": 5.208, "bulk_modulus_gpa": 116.574, "shear_modulus_gpa": 67.739, "electronic_dielectric_constant": 3.286, "hse06_gap_between_levels_at_gamma_ev": 4.538, "failures": [], "structure_from_the_learned_potential": {"cubic_cell_side_angstrom": 10.532, "positions_angstrom": {"Al": [[6.443, 0.451, 6.489], [6.455, 6.123, 1.12], [6.338, 2.92, 7.32], [0.854, 5.797, 4.473], [9.837, 7.75, 5.151], [9.718, 2.062, 2.75], [1.588, 2.372, 0.678], [1.083, 4.365, 7.285], [6.123, 2.723, 10.461], [2.701, 8.66, 7.524], [9.836, 9.169, 8.158], [2.336, 8.762, 4.514], [7.579, 8.522, 2.954], [4.914, 1.984, 4.277], [3.996, 7.485, 10.375], [9.174, 7.169, 0.957], [10.429, 9.511, 2.61], [4.426, 4.743, 8.624], [3.265, 2.362, 8.765], [8.676, 4.531, 5.257]], "N": [[4.044, 5.689, 10.099], [6.647, 7.247, 7.571], [5.296, 3.13, 8.814], [9.226, 7.684, 9.315], [1.797, 4.225, 0.631], [9.709, 5.448, 0.341], [9.751, 0.471, 1.848], [3.981, 8.346, 8.749], [4.78, 5.277, 6.925], [2.533, 4.201, 8.461], [0.582, 2.177, 3.948], [5.731, 3.548, 3.588], [0.074, 7.971, 1.618], [7.353, 9.654, 1.532], [9.751, 0.333, 8.955], [5.381, 7.844, 1.07], [9.33, 8.86, 6.48], [7.495, 1.378, 10.509], [6.627, 8.93, 9.439], [9.992, 3.428, 6.354], [9.132, 8.935, 3.893], [3.175, 1.499, 4.689], [7.187, 4.043, 1.101], [7.553, 4.45, 6.89], [10.033, 3.168, 1.319], [1.822, 1.557, 9.595], [8.777, 3.201, 9.189], [1.331, 6.718, 9.777], [2.541, 1.393, 1.931], [10.203, 5.295, 8.029]], "O": [[1.224, 1.471, 6.54], [4.762, 10.382, 0.57], [2.796, 7.834, 1.043], [9.67, 5.976, 5.097], [5.783, 1.994, 5.885], [7.775, 1.794, 2.602], [3.612, 1.313, 7.432], [7.223, 10.283, 5.165], [3.893, 5.472, 4.515], [7.427, 1.437, 7.726], [1.157, 9.446, 8.139], [2.96, 7.309, 6.366], [7.165, 6.212, 10.035], [0.638, 5.213, 2.906], [9.401, 0.895, 5.426], [5.313, 6.017, 2.602], [1.021, 7.554, 4.661], [7.841, 6.94, 2.042], [1.407, 10.07, 3.612], [4.629, 2.414, 0.735], [3.547, 8.1, 3.504], [5.1, 0.916, 2.912], [8.438, 3.832, 3.696], [6.065, 8.258, 3.708], [1.874, 5.065, 5.837], [2.669, 9.754, 6.033], [5.418, 9.771, 7.051], [1.211, 9.623, 0.022], [6.54, 5.795, 4.991]], "Si": [[6.044, 9.341, 0.505], [10.278, 6.277, 9.366], [6.38, 5.839, 6.66], [0.038, 1.984, 5.557], [2.409, 5.24, 9.974], [8.765, 9.935, 5.284], [1.333, 8.064, 0.502], [3.422, 5.813, 6.029], [7.494, 7.475, 9.074], [9.069, 4.068, 7.751], [1.961, 1.206, 3.501], [2.731, 0.895, 6.184], [8.456, 1.43, 9.106], [5.516, 8.616, 8.134], [4.899, 7.74, 2.755], [0.928, 0.157, 9.362], [8.13, 0.587, 1.377], [5.378, 5.129, 3.977], [8.803, 3.892, 0.293], [7.182, 3.336, 2.731], [0.399, 4.646, 1.44], [4.23, 1.081, 1.567]]}}, "structure_relaxed_by_dft": {"cubic_cell_side_angstrom": 10.466, "positions_angstrom": {"Al": [[6.442, 0.477, 6.356], [6.276, 6.104, 1.049], [6.334, 2.913, 7.232], [0.787, 5.689, 4.551], [9.692, 7.619, 5.132], [9.621, 2.046, 2.73], [1.401, 2.349, 0.694], [1.318, 3.997, 7.349], [6.063, 2.701, 10.344], [2.675, 8.711, 7.49], [9.754, 9.057, 8.089], [2.296, 8.671, 4.619], [7.558, 8.429, 2.929], [4.854, 2.014, 4.176], [3.964, 7.484, 10.306], [9.042, 7.049, 0.877], [10.372, 9.409, 2.575], [4.461, 4.745, 8.6], [3.412, 2.301, 9.02], [8.457, 4.486, 5.178]], "N": [[4.155, 5.665, 10.144], [6.602, 7.205, 7.51], [5.397, 3.202, 8.722], [9.229, 7.534, 9.186], [1.825, 4.187, 0.741], [9.659, 5.358, 0.307], [9.705, 0.459, 1.819], [3.979, 8.331, 8.665], [4.683, 5.353, 6.895], [2.67, 4.111, 8.586], [0.534, 2.125, 3.936], [5.637, 3.566, 3.491], [0.01, 7.86, 1.573], [7.308, 9.576, 1.524], [9.626, 0.259, 8.936], [5.338, 7.849, 1.063], [9.104, 8.659, 6.479], [7.385, 1.332, 10.435], [6.623, 8.899, 9.337], [9.58, 3.275, 6.167], [9.097, 8.866, 3.883], [3.154, 1.507, 4.66], [7.093, 3.973, 1.023], [7.454, 4.476, 6.87], [9.993, 3.112, 1.28], [1.721, 1.56, 9.545], [8.715, 3.119, 9.096], [1.395, 6.614, 9.733], [2.442, 1.367, 1.906], [10.306, 5.033, 7.977]], "O": [[1.406, 2.143, 6.575], [4.689, 10.284, 0.508], [2.776, 7.754, 1.082], [9.531, 5.874, 5.107], [5.707, 2.016, 5.801], [7.72, 1.782, 2.566], [3.642, 1.332, 7.544], [7.483, 0.157, 5.062], [3.798, 5.475, 4.479], [7.355, 1.391, 7.647], [1.108, 9.379, 8.103], [2.935, 7.434, 6.206], [7.171, 6.218, 9.996], [0.577, 5.135, 2.965], [9.957, 0.535, 5.748], [5.215, 6.045, 2.579], [0.956, 7.457, 4.68], [7.74, 6.845, 2.019], [1.398, 9.958, 3.605], [4.347, 2.264, 0.306], [3.524, 8.158, 3.53], [5.047, 1.092, 2.701], [8.347, 3.854, 3.571], [6.039, 8.269, 3.713], [1.86, 5.037, 5.928], [2.533, 9.879, 6.075], [5.464, 9.651, 6.837], [1.242, 9.524, 0.042], [6.468, 5.743, 4.937]], "Si": [[6.024, 9.305, 0.466], [10.303, 6.126, 9.251], [6.303, 5.815, 6.614], [0.052, 2.027, 5.553], [2.498, 5.166, 10.025], [8.863, 9.867, 5.306], [1.311, 7.956, 0.516], [3.355, 5.869, 5.992], [7.49, 7.431, 8.971], [9.016, 3.984, 7.64], [1.914, 1.14, 3.494], [2.773, 1.078, 6.243], [8.351, 1.375, 9.033], [5.515, 8.575, 8.021], [4.851, 7.774, 2.751], [0.861, 0.141, 9.353], [8.08, 0.563, 1.356], [5.278, 5.133, 3.923], [8.747, 3.818, 0.244], [7.095, 3.321, 2.654], [0.395, 4.625, 1.474], [4.063, 1.05, 1.426]]}}, "run_times": ["melt and quench on the learned potential PET-MAD-S 1.6 (with VASP's single points, to correct its pressure), 6 runs (99 to 101 atoms): 4,607 to 5,759 s each on 4 vCPUs (AMD EPYC).", "r²SCAN+rVV10 relaxation in VASP, 6 runs (99 to 101 atoms): 295 to 819 s each on 16 vCPUs (AMD EPYC, Intel Xeon).", "r²SCAN response to a field in VASP, 4 runs (99 to 101 atoms): 339 to 1,164 s each on 16 vCPUs (AMD EPYC, Intel Xeon).", "r²SCAN+rVV10 force constants in VASP, 4 runs (99 to 101 atoms): 504 to 570 s each on 16 vCPUs (AMD EPYC).", "r²SCAN+rVV10 elastic constants in VASP, 6 runs (99 to 101 atoms): 549 to 1,100 s each on 16 vCPUs (AMD EPYC, Intel Xeon).", "HSE06 levels in VASP, 4 runs (99 to 101 atoms): 110 to 282 s each on 16 vCPUs (AMD EPYC).", "r²SCAN optical spectrum in VASP, 4 runs (99 to 101 atoms): 336 to 537 s each on 16 vCPUs (AMD EPYC)."]}